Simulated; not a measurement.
{"material": "amorphous Hf₀.₆La₀.₄O₁.₈ on monolayer MoTe₂", "family": "amorphous insulators on monolayer channels", "design": {"channel": "MoTe2", "host": "Hf", "guest": "La", "share": 0.4, "nitrogen": 0}, "what": "one periodic stack of amorphous Hf₀.₆La₀.₄O₁.₈ and monolayer MoTe₂, with two interfaces", "formula": "Hf27La18Mo12H8O85Te24", "method": "A stack is periodic, with one perfect trigonal prismatic sheet of 12 formula units between the two faces of a film of the insulator. The film was melted and quenched alone by the learned potential PET-MAD, with every mass set to 25 u, and four hydrogens on each face, which extra anions balance (two H₂O in an oxide). Restraints kept it within 21 Å, the anions apart, and each hydrogen on an anion near its face. That potential, with D3's dispersion, laid the sheet on the film and set the stack's height. Then r²SCAN+rVV10 relaxed its atoms for up to about eight steps at Γ, and r²SCAN at one other k-point lined up the sheet and the film's middle by the potentials at their atoms. The insulator's edges are medians over 6 cells of the glass alone, which PET-MAD quenched and r²SCAN relaxed. They are from PBE0 with 1/ε∞ of exact exchange, in one snapshot of PET-MAD's zero-point and 300 K vibrations. The sheet is cut from the 2H crystal, as r²SCAN+rVV10 relaxes that. Its edges are the free sheet's in HSE06, each moved as spin–orbit coupling moves r²SCAN's. The code is our DFT code, but for the crystal, the spin–orbit shifts and the glass's ε∞, which are VASP's.", "check_against_measurements": {"summary": "This method failed its check, against 20 barriers for holes by photoemission on MoS₂ and WS₂ of one or more layers. A change of insulator was 1.31 eV off (root mean square), where 0.5 was allowed and predicting no change gives 1.28. The values were 1.0 eV off, and the worst, one each of TiO₂ and ZnO, 2.5 eV. Three changes of channel on silica were 0.95 eV off, against 0.57. Six conduction edges by internal photoemission were from 0.4 eV too low to 1.4 eV too high. These figures are from before hydrogen was tethered to the anions in the melt. The channel's gap, which the barrier for electrons subtracts, is unchecked, as are the density, the permittivity and the bonds.", "properties": {}}, "caveats": ["The barriers rest on the dipoles of the film's faces, which the potential and the assumed amount of hydrogen set, and the standard errors leave that out. The potential feels no long-range field, and nothing keeps a film unpolarised. So a stack's barriers are for the film's middle, between faces whose own can differ by 2 eV. An insulator that is grown on a sheet may meet it quite differently, and its screening of the sheet's gap isn't included.", "A stack has a gap if r²SCAN gives it over 0.3 eV at its one k-point. The others are averaged in, and the mean is unsound if they are the majority.", "By our own rule, a cell is partly crystallised if its cations' strongest Bragg peak is over half a perfect crystal's. Glassy ones have 0.15 to 0.4 of it, and some lie between.", "The hybrid's gaps of these glasses can miss those of real films by about 2 eV either way. Silica's is 9.9 eV against a measured 8.9 (Afanas'ev and Stesmans, 2000).", "The quick quench leaves defects in some films, such as molecules of water, or silicon with under four anions."], "this_stack": {"electron_barrier_ev": 2.024, "hole_barrier_ev": 2.436, "r2scan_gap_at_one_k_point_ev": 1.519}, "mean_of_all_stacks": {"electron_barrier_ev": 2.554, "hole_barrier_ev": 1.907, "percent_with_a_gap": 100.0}, "partly_crystallised": false, "strongest_bragg_peak_of_the_cations": 0.223, "closest_pair_across_without_hydrogen": {"atoms": "Te–O", "angstrom": 3.12}, "hydrogens_on_no_anion": 0, "oxygens_with_two_or_more_hydrogens": 0, "quench_ps": 14.1, "structure_from_learned_potential": {"lattice_angstrom": [[12.271, 0.0, 0.0], [-6.135, 10.627, 0.0], [0.0, 0.0, 26.571]], "sites_fractional": [["Mo", 0.1818, 0.679, 0.068], ["Te", 0.8489, 0.3454, 0.0012], ["Te", 0.8481, 0.3459, 0.1359], ["Mo", 0.3482, 0.0122, 0.0689], ["Te", 0.0147, 0.6772, 0.0001], ["Te", 0.0154, 0.6795, 0.1354], ["Mo", 0.1818, 0.1789, 0.0685], ["Te", 0.85, 0.8468, 0.9991], ["Te", 0.8494, 0.8463, 0.1321], ["Mo", 0.3493, 0.5126, 0.0676], ["Te", 0.0164, 0.1807, 0.0004], ["Te", 0.014, 0.1772, 0.1361], ["Mo", 0.5148, 0.8461, 0.0663], ["Te", 0.1817, 0.512, 0.0007], ["Te", 0.1849, 0.514, 0.1356], ["Mo", 0.5146, 0.3457, 0.0684], ["Te", 0.1839, 0.0136, 0.0004], ["Te", 0.1812, 0.0116, 0.1361], ["Mo", 0.6821, 0.679, 0.0658], ["Te", 0.3482, 0.3447, 0.0007], ["Te", 0.3484, 0.3467, 0.136], ["Mo", 0.8482, 0.0137, 0.0668], ["Te", 0.5136, 0.678, 0.9989], ["Te", 0.5179, 0.6811, 0.1333], ["Mo", 0.6815, 0.1786, 0.0683], ["Te", 0.3459, 0.846, 0.0003], ["Te", 0.3497, 0.8451, 0.1353], ["Mo", 0.8484, 0.5126, 0.0682], ["Te", 0.5144, 0.1782, 0.0012], ["Te", 0.5153, 0.1793, 0.1361], ["Mo", 0.0173, 0.846, 0.0669], ["Te", 0.6813, 0.5098, 0.9999], ["Te", 0.6813, 0.5142, 0.1354], ["Mo", 0.0159, 0.346, 0.0689], ["Te", 0.6813, 0.0135, 0.9992], ["Te", 0.6806, 0.0106, 0.1346], ["Hf", 0.7932, 0.3245, 0.5704], ["O", 0.7411, 0.2498, 0.7791], ["O", 0.2012, 0.1726, 0.4856], ["La", 0.5612, 0.099, 0.4028], ["O", 0.2403, 0.1678, 0.3855], ["O", 0.5891, 0.616, 0.3729], ["O", 0.7155, 0.5915, 0.6541], ["O", 0.6524, 0.1138, 0.6931], ["Hf", 0.7779, 0.3139, 0.7005], ["Hf", 0.2732, 0.2358, 0.748], ["O", 0.2703, 0.2939, 0.6736], ["O", 0.2332, 0.3659, 0.7828], ["Hf", 0.487, 0.1132, 0.5275], ["Hf", 0.3904, 0.5648, 0.3758], ["O", 0.1685, 0.3648, 0.5011], ["O", 0.4403, 0.4265, 0.7517], ["O", 0.4349, 0.1085, 0.3345], ["La", 0.5147, 0.8064, 0.5079], ["Hf", 0.8415, 0.9385, 0.5074], ["O", 0.5468, 0.97, 0.7868], ["La", 0.9626, 0.9898, 0.2918], ["Hf", 0.6489, 0.4562, 0.5984], ["La", 0.5922, 0.6247, 0.2768], ["O", 0.9877, 0.5016, 0.4024], ["O", 0.0435, 0.65, 0.7897], ["O", 0.7222, 0.8337, 0.723], ["O", 0.9157, 0.5079, 0.7122], ["O", 0.4982, 0.7215, 0.3241], ["O", 0.4494, 0.7136, 0.4245], ["O", 0.3718, 0.5917, 0.5777], ["O", 0.3026, 0.8545, 0.271], ["O", 0.8145, 0.0516, 0.7607], ["La", 0.7085, 0.7829, 0.6307], ["O", 0.1237, 0.7718, 0.4808], ["Hf", 0.5453, 0.0262, 0.6296], ["O", 0.5847, 0.8842, 0.6545], ["O", 0.132, 0.9748, 0.2984], ["O", 0.2893, 0.9316, 0.776], ["O", 0.6909, 0.8031, 0.4618], ["O", 0.1072, 0.48, 0.2638], ["O", 0.4562, 0.5733, 0.6731], ["O", 0.242, 0.5808, 0.791], ["La", 0.3615, 0.7141, 0.6498], ["La", 0.943, 0.2566, 0.4824], ["O", 0.1845, 0.7007, 0.7013], ["O", 0.9883, 0.3438, 0.7495], ["O", 0.1859, 0.3702, 0.5983], ["Hf", 0.2115, 0.2847, 0.4279], ["O", 0.9327, 0.1561, 0.3151], ["O", 0.2132, 0.4471, 0.4058], ["La", 0.3549, 0.7972, 0.815], ["Hf", 0.638, 0.7967, 0.3892], ["O", 0.4033, 0.9285, 0.6853], ["Hf", 0.2304, 0.8041, 0.5453], ["O", 0.9368, 0.2353, 0.8635], ["O", 0.8304, 0.522, 0.5678], ["La", 0.9152, 0.7033, 0.506], ["O", 0.9935, 0.4197, 0.5527], ["O", 0.6245, 0.3313, 0.7243], ["Hf", 0.8691, 0.2125, 0.7963], ["O", 0.4537, 0.1204, 0.6082], ["O", 0.6293, 0.3302, 0.3962], ["O", 0.2498, 0.607, 0.3444], ["La", 0.203, 0.6788, 0.4181], ["O", 0.7714, 0.5317, 0.4574], ["O", 0.0663, 0.774, 0.5786], ["O", 0.2172, 0.9659, 0.6423], ["O", 0.3404, 0.135, 0.7095], ["O", 0.0159, 0.7749, 0.6831], ["O", 0.8966, 0.3131, 0.6434], ["O", 0.1831, 0.6456, 0.5959], ["O", 0.8835, 0.8322, 0.571], ["O", 0.7989, 0.8047, 0.255], ["Hf", 0.1558, 0.2173, 0.5501], ["O", 0.6931, 0.8787, 0.5569], ["O", 0.4986, 0.372, 0.6467], ["O", 0.572, 0.4166, 0.2766], ["O", 0.3399, 0.2818, 0.5733], ["O", 0.7916, 0.3201, 0.49], ["O", 0.1324, 0.0915, 0.6056], ["O", 0.8054, 0.2382, 0.3936], ["La", 0.3222, 0.679, 0.2656], ["O", 0.4023, 0.4118, 0.4185], ["La", 0.9892, 0.5881, 0.63], ["O", 0.3547, 0.4339, 0.316], ["O", 0.2968, 0.9873, 0.5275], ["Hf", 0.2305, 0.8841, 0.7064], ["Hf", 0.3237, 0.1633, 0.6344], ["La", 0.5524, 0.4082, 0.4743], ["O", 0.3383, 0.1763, 0.808], ["Hf", 0.8051, 0.4046, 0.4244], ["Hf", 0.0333, 0.9019, 0.6204], ["La", 0.1933, 0.9951, 0.45], ["O", 0.0808, 0.1289, 0.7393], ["O", 0.9543, 0.8476, 0.7737], ["Hf", 0.9106, 0.9576, 0.7378], ["O", 0.5198, 0.9996, 0.4828], ["Hf", 0.6186, 0.9171, 0.7304], ["O", 0.4293, 0.8089, 0.8902], ["La", 0.4457, 0.3013, 0.347], ["O", 0.4597, 0.7358, 0.7446], ["O", 0.6435, 0.9715, 0.3791], ["O", 0.9201, 0.9393, 0.6642], ["La", 0.0649, 0.2793, 0.6726], ["O", 0.5497, 0.5223, 0.5632], ["Hf", 0.6024, 0.4768, 0.7139], ["La", 0.5007, 0.1263, 0.7628], ["O", 0.6642, 0.1356, 0.5725], ["Hf", 0.3566, 0.539, 0.743], ["Hf", 0.2737, 0.9532, 0.3185], ["Hf", 0.8358, 0.0861, 0.3803], ["Hf", 0.3892, 0.4482, 0.6129], ["O", 0.2078, 0.4976, 0.6971], ["Hf", 0.094, 0.5459, 0.7486], ["O", 0.4149, 0.8763, 0.58], ["O", 0.4544, 0.1823, 0.465], ["Hf", 0.9233, 0.6806, 0.7501], ["O", 0.2651, 0.673, 0.5044], ["O", 0.6082, 0.3155, 0.5444], ["O", 0.9657, 0.1177, 0.5401], ["O", 0.7193, 0.354, 0.6355], ["O", 0.8192, 0.9131, 0.36], ["Hf", 0.1891, 0.5102, 0.5488], ["La", 0.0535, 0.3867, 0.3442], ["O", 0.9732, 0.9039, 0.4751], ["O", 0.2482, 0.879, 0.3869], ["O", 0.0263, 0.2161, 0.4079], ["O", 0.4258, 0.5832, 0.2339], ["O", 0.7427, 0.5853, 0.7594], ["O", 0.8214, 0.0522, 0.4578], ["H", 0.8192, 0.7963, 0.2205], ["H", 0.3513, 0.4571, 0.2807], ["H", 0.6152, 0.3877, 0.2551], ["H", 0.0657, 0.4372, 0.2333], ["H", 0.158, 0.3563, 0.7979], ["H", 0.9667, 0.2446, 0.8974], ["H", 0.2855, 0.0875, 0.8152], ["H", 0.5, 0.845, 0.9126]]}, "structure_after_r2scan": {"lattice_angstrom": [[12.271, 0.0, 0.0], [-6.135, 10.627, 0.0], [0.0, 0.0, 26.571]], "sites_fractional": [["Mo", 0.2265, 0.7436, 0.0674], ["Te", 0.8938, 0.4099, 0.0005], ["Te", 0.8935, 0.4094, 0.1356], ["Mo", 0.3938, 0.077, 0.0684], ["Te", 0.0598, 0.7423, 0.9997], ["Te", 0.061, 0.7434, 0.1359], ["Mo", 0.2265, 0.2424, 0.0674], ["Te", 0.8939, 0.9097, 0.0002], ["Te", 0.8955, 0.9118, 0.1343], ["Mo", 0.3959, 0.5765, 0.0676], ["Te", 0.0604, 0.2439, 0.9999], ["Te", 0.0603, 0.2425, 0.1355], ["Mo", 0.5604, 0.9092, 0.0667], ["Te", 0.2278, 0.5764, 0.0001], ["Te", 0.2294, 0.5777, 0.1343], ["Mo", 0.5592, 0.4083, 0.0681], ["Te", 0.2278, 0.0761, 1.0], ["Te", 0.2267, 0.0765, 0.1358], ["Mo", 0.7266, 0.7432, 0.0679], ["Te", 0.3939, 0.4089, 0.9999], ["Te", 0.3926, 0.4089, 0.1359], ["Mo", 0.8936, 0.0777, 0.0673], ["Te", 0.5612, 0.7423, 0.9993], ["Te", 0.5606, 0.7444, 0.1354], ["Mo", 0.7265, 0.2426, 0.0679], ["Te", 0.3927, 0.9111, 0.0], ["Te", 0.3944, 0.9091, 0.1352], ["Mo", 0.8944, 0.577, 0.0681], ["Te", 0.5599, 0.2425, 0.0003], ["Te", 0.5605, 0.2428, 0.1361], ["Mo", 0.0617, 0.9094, 0.0676], ["Te", 0.7264, 0.5756, 0.0006], ["Te", 0.7261, 0.5759, 0.1355], ["Mo", 0.0605, 0.4096, 0.068], ["Te", 0.7267, 0.0768, 0.9996], ["Te", 0.7259, 0.0749, 0.1351], ["Hf", 0.7642, 0.3148, 0.5583], ["O", 0.7351, 0.2404, 0.777], ["O", 0.1905, 0.1576, 0.4874], ["La", 0.5507, 0.0809, 0.4024], ["O", 0.218, 0.148, 0.3852], ["O", 0.5796, 0.5957, 0.3765], ["O", 0.712, 0.5774, 0.6544], ["O", 0.6301, 0.1007, 0.6917], ["Hf", 0.7632, 0.2987, 0.7004], ["Hf", 0.2676, 0.2209, 0.7498], ["O", 0.2673, 0.2812, 0.6753], ["O", 0.2178, 0.3483, 0.7792], ["Hf", 0.4664, 0.0934, 0.5258], ["Hf", 0.3814, 0.5448, 0.3762], ["O", 0.1475, 0.3478, 0.5027], ["O", 0.4316, 0.4127, 0.7548], ["O", 0.4231, 0.0855, 0.3342], ["La", 0.4971, 0.7852, 0.5091], ["Hf", 0.8273, 0.9224, 0.5087], ["O", 0.5412, 0.9592, 0.7875], ["La", 0.9554, 0.966, 0.2943], ["Hf", 0.6333, 0.4464, 0.5983], ["La", 0.5942, 0.6079, 0.2793], ["O", 0.9795, 0.4815, 0.3956], ["O", 0.0326, 0.6356, 0.7918], ["O", 0.7105, 0.8198, 0.7241], ["O", 0.9082, 0.492, 0.7137], ["O", 0.4944, 0.702, 0.3248], ["O", 0.4364, 0.6926, 0.4253], ["O", 0.3496, 0.5732, 0.5807], ["O", 0.2963, 0.8303, 0.2691], ["O", 0.8112, 0.0451, 0.7586], ["La", 0.6938, 0.766, 0.6305], ["O", 0.109, 0.7534, 0.4796], ["Hf", 0.5307, 0.0116, 0.6283], ["O", 0.572, 0.8717, 0.6544], ["O", 0.1318, 0.9599, 0.2961], ["O", 0.2822, 0.9204, 0.7773], ["O", 0.6792, 0.7824, 0.464], ["O", 0.1102, 0.4564, 0.2603], ["O", 0.4525, 0.5594, 0.6754], ["O", 0.2384, 0.5713, 0.7928], ["La", 0.3449, 0.7004, 0.6519], ["La", 0.9249, 0.2364, 0.4821], ["O", 0.1763, 0.6916, 0.7045], ["O", 0.0008, 0.3398, 0.7674], ["O", 0.1677, 0.3515, 0.6008], ["Hf", 0.1964, 0.2666, 0.4296], ["O", 0.9266, 0.134, 0.3152], ["O", 0.2033, 0.4302, 0.4064], ["La", 0.348, 0.7864, 0.8154], ["Hf", 0.6272, 0.7782, 0.3912], ["O", 0.3889, 0.9149, 0.6839], ["Hf", 0.2109, 0.7834, 0.5451], ["O", 0.8821, 0.1885, 0.8707], ["O", 0.8073, 0.5129, 0.5605], ["La", 0.9011, 0.6905, 0.5023], ["O", 0.9625, 0.3953, 0.5555], ["O", 0.6086, 0.3186, 0.7229], ["Hf", 0.8561, 0.1974, 0.7996], ["O", 0.4378, 0.1048, 0.6067], ["O", 0.6148, 0.3144, 0.3913], ["O", 0.2441, 0.5893, 0.344], ["La", 0.1912, 0.6572, 0.417], ["O", 0.7696, 0.5189, 0.4492], ["O", 0.0491, 0.7585, 0.5774], ["O", 0.2018, 0.9501, 0.6426], ["O", 0.3279, 0.1162, 0.7096], ["O", 0.0005, 0.7574, 0.6831], ["O", 0.8923, 0.2758, 0.6657], ["O", 0.1586, 0.6243, 0.5974], ["O", 0.8684, 0.8192, 0.5706], ["O", 0.8033, 0.7757, 0.2541], ["Hf", 0.1408, 0.2027, 0.5514], ["O", 0.6762, 0.8642, 0.5574], ["O", 0.4902, 0.3572, 0.6468], ["O", 0.556, 0.393, 0.2761], ["O", 0.3264, 0.2701, 0.5749], ["O", 0.7689, 0.3016, 0.4809], ["O", 0.1183, 0.0767, 0.6063], ["O", 0.7913, 0.2188, 0.3885], ["La", 0.3216, 0.6585, 0.2651], ["O", 0.3879, 0.3881, 0.417], ["La", 0.9599, 0.5693, 0.6292], ["O", 0.3426, 0.4177, 0.3142], ["O", 0.2788, 0.9684, 0.5267], ["Hf", 0.2199, 0.8738, 0.7077], ["Hf", 0.3096, 0.1473, 0.6347], ["La", 0.5514, 0.3953, 0.4663], ["O", 0.3345, 0.1636, 0.8096], ["Hf", 0.7956, 0.3887, 0.4147], ["Hf", 0.0191, 0.8862, 0.6206], ["La", 0.1797, 0.9781, 0.4487], ["O", 0.0768, 0.1073, 0.7411], ["O", 0.9407, 0.8296, 0.7745], ["Hf", 0.8996, 0.9415, 0.7387], ["O", 0.5011, 0.979, 0.4827], ["Hf", 0.6087, 0.9045, 0.7299], ["O", 0.4235, 0.8024, 0.8925], ["La", 0.4218, 0.2732, 0.3442], ["O", 0.4499, 0.7261, 0.7439], ["O", 0.6314, 0.9511, 0.3793], ["O", 0.9083, 0.9233, 0.6655], ["La", 0.058, 0.26, 0.6803], ["O", 0.5405, 0.5235, 0.5691], ["Hf", 0.5908, 0.4664, 0.7145], ["La", 0.4929, 0.115, 0.763], ["O", 0.6458, 0.1253, 0.5694], ["Hf", 0.3483, 0.526, 0.7451], ["Hf", 0.2661, 0.9283, 0.3166], ["Hf", 0.8245, 0.0674, 0.3795], ["Hf", 0.374, 0.4334, 0.6158], ["O", 0.2031, 0.4887, 0.6988], ["Hf", 0.0862, 0.5341, 0.7517], ["O", 0.396, 0.8577, 0.5798], ["O", 0.442, 0.1649, 0.4623], ["Hf", 0.9122, 0.6637, 0.7508], ["O", 0.2443, 0.6491, 0.5058], ["O", 0.5886, 0.304, 0.5427], ["O", 0.9515, 0.1012, 0.5393], ["O", 0.7371, 0.3568, 0.6311], ["O", 0.8078, 0.8924, 0.3612], ["Hf", 0.1679, 0.4906, 0.5526], ["La", 0.049, 0.3666, 0.3412], ["O", 0.9616, 0.8926, 0.4744], ["O", 0.2351, 0.857, 0.3857], ["O", 0.0118, 0.1997, 0.4088], ["O", 0.4383, 0.5752, 0.2313], ["O", 0.7315, 0.5692, 0.7604], ["O", 0.8058, 0.0334, 0.4571], ["H", 0.8349, 0.7588, 0.2236], ["H", 0.3485, 0.4416, 0.2785], ["H", 0.5927, 0.361, 0.2524], ["H", 0.0732, 0.4134, 0.2292], ["H", 0.1366, 0.3403, 0.7872], ["H", 0.903, 0.2074, 0.9055], ["H", 0.2814, 0.0744, 0.8167], ["H", 0.5088, 0.8522, 0.9042]]}, "definitions": "The barrier for holes is the channel's valence edge less the insulator's, and that for electrons is the insulator's conduction edge less the channel's. By our own rule, the glass's valence edge passes over one filled level for every 20 anions, which in oxides usually puts it 0.2 to 0.7 eV under the highest, and with nitrogen can put it further. Its conduction edge passes over up to as many empty levels that are spread over fewer than ten atoms.", "run_times": ["r²SCAN and HSE06 on the channel in our DFT code, 2 runs (3 to 12 atoms): 17 to 235 s each on 16 vCPUs (AMD EPYC, Intel Xeon).", "melt, quench and vibrations of the glass with PET-MAD, 6 runs (98 atoms): 1,473 to 1,861 s each on 4 vCPUs (AMD EPYC).", "r²SCAN relaxation of the glass in our DFT code, 6 runs (98 atoms): 194 to 507 s each on 16 vCPUs (AMD EPYC, Intel Xeon).", "levels of the glass in our DFT code, once with HSE06 and twice with dielectric-dependent PBE0, 6 runs (98 atoms): 481 to 1,260 s each on 16 vCPUs (AMD EPYC, Intel Xeon).", "melt and quench of the film with PET-MAD, 16 runs (138 atoms): 2,335 to 3,879 s each on 4 vCPUs (AMD EPYC).", "relaxation of the sheet on the film with PET-MAD and D3, 16 runs (174 atoms): 405 to 807 s each on 4 vCPUs (AMD EPYC).", "r²SCAN+rVV10 relaxation of the stack in our DFT code, 16 runs (174 atoms): 125 to 255 s each on 16 vCPUs (AMD EPYC, Intel Xeon)."]}